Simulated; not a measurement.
{"formula": "Ti2Mo5", "space_group": "R-3m", "property": "optical response and colour of a metal", "method": {"name": "r²SCAN", "program": "dft", "known_error": "In our tests on 21 metals, its reflectance near 633 nm missed the measured one by 4 percentage points in the median, but by 19 to 28 in copper, TiN and AuAl₂, and in an earlier test by 38 in VN."}, "notes": ["The spectrum is that of independent particles, without local fields or spin–orbit coupling. The free electrons' damping isn't calculated, but taken as 0.1 eV. The transitions between bands are smeared by 0.1 eV, and their lifetimes, which would smooth peaks and dips, are left out.", "A reflectance is a flat surface's at normal incidence, and the colour is that of its mirror reflection in daylight. They and ε are means over polarisations. The film is free-standing and has that mean ε, and the sunlight is AM1.5G. The sphere is far smaller than the wavelength, and a value for a range is a mean over photon energy.", "The lowest plasmon is taken as the first energy at which ε₁ rises through zero with an ε₂ under 2, or under 5 if that zero is sharp. The strongest peak of energy loss can lie far higher. Over 8 eV ε₁ often grazes zero, so the plasmon can be many eV wide, and another zero could have counted. Its energy hasn't been tested against measurement."], "structure": {"cell": {"a": 4.44, "c": 19.21}, "sites": [["Ti", "6c", 0, 0, 0.4258], ["Mo", "3a", 0, 0, 0], ["Mo", "6c", 0, 0, 0.1464], ["Mo", "6c", 0, 0, 0.2847]], "relaxed_in": "r²SCAN", "starting_structure": "a guess, made by putting other elements into another crystal's structure, and relaxing or resizing it with learned potentials"}, "values": {"unscreened_plasma_energy_of_free_electrons_eV": 5.4, "least_unscreened_plasma_energy_over_polarisations_eV": 5.26, "polarisation_of_plasmon_and_onset": "none, as they are those of the mean ε", "lowest_plasmon_eV": 11.08, "interband_onset_eV": null, "reflectance_percent": {"450 nm": 59, "550 nm": 62, "633 nm": 63, "650 nm": 64}, "permittivity_at_633_nm": {"ε1": -4.9, "ε2": 31}, "interband_ε2": {"0.5 eV": 105, "0.75 eV": 68, "1 eV": 51, "1.25 eV": 51, "1.5 eV": 41, "2 eV": 30, "3 eV": 20, "5 eV": 16}, "plasmonic_quality_−ε1/ε2_at_633_nm": 0.16, "colour_CIELAB": {"L*": 83, "a*": 0, "b*": 3, "C*": 3}, "sunlight_absorbed_by_an_opaque_piece_percent": 33, "daylight_through_a_10_nm_film_percent": 14, "width_of_hyperbolic_range_eV": 0.0, "absorption_of_a_small_sphere_in_water_um2_per_um3": {"400 to 700 nm": 10, "700 to 1350 nm": 3.2}, "mean_interband_ε2_from_800_to_2500_nm": 59}, "ground_state": {"method": "r²SCAN", "program": "dft", "energy_above_hull_meV_per_atom": 17, "magnetic_order": "none"}, "notes_on_the_results": {"notes": ["The free electrons' plasma energy is 5.40 eV (5.3 across c and 5.7 along c). The mean ε₁ first rises through zero at 3.31 eV, but with an ε₂ of 19 that is too damped to count as a plasmon. The lowest zero that is sharp, or has little loss, is the plasmon at 11.08 eV.", "Up to 8 eV, the mean ε₂ of the transitions between bands has local peaks of 25 at 4.4 eV and 5.2 at 7.8 eV. It is already over 1 at 0.3 eV, the lowest energy that is looked at, so no onset is given. A clear window, in which it stays under 1 just above the plasmon, is looked for only where the plasmon lies under 5 eV.", "The absorption of a small sphere of it in water has no strong, clear peak between 0.5 and 5 eV, but rises to 25 μm² per μm³ by 5 eV. The sphere's plasmon needs ε₁ near −3.5 and a small ε₂.", "From 3.24 eV to 3.72 eV, ε₁ is negative for one polarisation and positive for another, and that is the widest of several such stretches. But to count as hyperbolic it has to be larger in size than ε₂ in both, and no such range is 0.05 eV wide. Within that stretch it comes nearest at 3.35 eV, where ε is 1.2 + 20i across c and −1.2 + 18i along c."]}, "run_times": {"this_property": ["r²SCAN single point with independent-particle optics (7 atoms, 675 k-points, 118 bands, k·p interpolation between the k-points): 88 s on 4 vCPUs (AMD EPYC)."]}}